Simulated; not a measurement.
{"formula": "LaOsN3", "space_group": "P2_1/c", "property": "electric field gradients and quadrupole couplings", "method": {"name": "r²SCAN", "program": "dft", "known_error": "These runs use's own PAW data, which differ from the ground state's."}, "notes": ["The gradients are for atoms at rest. Vzz is the tensor's principal value of largest size. A coupling is the size of eQVzz/h, for the isotope's tabulated quadrupole moment Q (Stone, IAEA, INDC(NDS)-0833, 2021). A site's number counts its element's sites in the structure's order.", "Spin–orbit coupling is left out, which can move the gradients at and beside Os. In our tests it moved some heavy elements' by next to nothing, and Bi's in Bi₂Se₃ by over half.", "We haven't compared a gradient at Os with measurement, so the known error doesn't cover it."], "caution": "Some of these results are doubtful; see the notes after them.", "values": {"sites": {"La": {"Vzz_1e21_V_per_m2": 14.0, "asymmetry": 0.12, "isotope": "139La", "quadrupole_coupling_size_MHz": 69.8, "highest_NQR_line_MHz": 14.9}, "Os": {"Vzz_1e21_V_per_m2": 27.0, "asymmetry": 0.34, "Vzz_axis": "at 35° to its shortest bond (to N)", "isotope": "189Os", "quadrupole_coupling_size_MHz": 561, "highest_NQR_line_MHz": 286}, "N1": {"Vzz_1e21_V_per_m2": -2.44, "asymmetry": 0.8, "isotope": "14N", "quadrupole_coupling_size_MHz": 1.21, "highest_NQR_line_MHz": 1.15}, "N2": {"Vzz_1e21_V_per_m2": 2.62, "asymmetry": 0.9, "isotope": "14N", "quadrupole_coupling_size_MHz": 1.3, "highest_NQR_line_MHz": 1.26}, "N3": {"Vzz_1e21_V_per_m2": -3.83, "asymmetry": 0.58, "isotope": "14N", "quadrupole_coupling_size_MHz": 1.89, "highest_NQR_line_MHz": 1.7}}}, "structure": {"cell": {"a": 4.828, "b": 10.147, "c": 7.205, "beta": 108.72}, "sites": [["La", "4e", 0.2557, 0.1688, 0.0258], ["Os", "4e", 0.3038, 0.5713, 0.8454], ["N", "4e", 0.0211, 0.1508, 0.6633], ["N", "4e", 0.3013, 0.5859, 0.5964], ["N", "4e", 0.3954, 0.1133, 0.4042]], "relaxed_in": "r²SCAN", "starting_structure": "a calculated one from the Materials Project"}, "ground_state": {"method": "r²SCAN", "program": "dft", "energy_above_hull_meV_per_atom": 198, "magnetic_order": "none"}, "notes_on_the_results": {"notes": ["By Löwdin's projections in the DFT code, Os's d orbitals hold 6.11 electrons, and dxy + dx²−y² − (dxz + dyz)/2 − dz² is +0.05, with z along the axis of Vzz. These counts move charge from anions to cations, so they compare only between sites with like neighbours, and to about 0.03 electron. A positive imbalance makes Vzz more positive, but uneven p orbitals, which aren't counted, often outweigh it.", "Where the asymmetry is near 1, Vzz's sign and axis say little.", "The remaining notes are on the crystal's structure and ground state.", "Another structure of this formula, one from the Materials Project in space group Imma, lies 19 meV per atom below the crystal.", "In r²SCAN, a gap as narrow as this crystal's is often half the real one, or less."]}, "run_times": {"this_property": ["r²SCAN single point with electric field gradients (20 atoms, 120 k-points): 72 s on 4 vCPUs (Intel Xeon).", "r²SCAN single point (20 atoms, 120 k-points): 20 s on 16 vCPUs (Intel Xeon).", "Together these used 10 vCPU-minutes."]}}